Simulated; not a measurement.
{"formula": "NbTeSeI2", "space_group": "C2/m", "property": "refractive index and optical absorption", "method": {"name": "r²SCAN+rVV10 by independent particles, moved to HSE06's gap, without excitons, local fields, phonons or spin–orbit coupling", "program": "dft", "known_error": "In our tests on 54 crystals with direct gaps over 1.2 eV, it missed the refractive index measured below the gap by 3% on average, while Abbe numbers were about a quarter too high, and absorption near the edge was often only half the measured."}, "notes": ["Local fields would lower the index and the absorption most for light polarised perpendicular to its layers. In our tests on four layered semiconductors, that index less the one within the layers was 0.2 to 0.6 too high, so a large birefringence may be half the real one, and a small one many times too small or of the wrong sign. If p, d or f levels of Te and I form a band edge, spin–orbit coupling mixes them, which can brighten a weak or forbidden transition, though not one that parity forbids, and can shrink the spread between polarisations.", "The onsets share the error of HSE06's gap. We have no test on such crystals, and in our tests on other compounds of early transition metals HSE06 was usually wider than the measured gap, mostly an edge of absorption, by 0.4 to 1.0 eV.", "Coordinates of k are in the reciprocal axes of the conventional cell."], "caution": "Some of these results are doubtful; see the notes after them.", "values": {"refractive_index_at_long_wavelengths": 2.85, "electronic_permittivity": 8.1, "refractive_index_at_589_nm": 3.22, "refractive_index_at_589_nm_by_polarisation": {"at 54° from c": 2.94, "along b": 3.15, "at 31° from a": 3.55}, "birefringence_at_long_wavelengths": 0.291, "birefringence_at_589_nm": 0.612, "abbe_number": null, "onset_of_direct_absorption_at_1_per_μm_eV": 1.61, "onset_above_band_gap_eV": 0.37, "onset_of_direct_absorption_at_10_per_μm_eV": 2.58, "direct_absorption_at_589_nm_per_μm": 5.7, "efficiency_of_an_ideal_solar_cell_0.5_μm_thick_by_direct_absorption_percent": 21.0}, "structure": {"cell": {"a": 7.186, "b": 12.318, "c": 7.782, "beta": 112.98}, "sites": [["Nb", "4g", 0, 0.121, 0], ["Te", "4i", 0.166, 0, 0.3374], ["Se", "4i", 0.3262, 0, 0.1081], ["I", "8j", 0.2217, 0.2059, 0.7708]], "relaxed_in": "r²SCAN+rVV10", "starting_structure": "a calculated one, made by putting other elements into a structure from the Materials Project or the Crystallography Open Database and relaxing it with the learned potential PET-OMat"}, "ground_state": {"method": "r²SCAN+rVV10", "program": "dft", "energy_above_hull_meV_per_atom": 15, "magnetic_order": "none"}, "notes_on_the_results": {"notes": ["Every transition is moved up by 0.59 eV, which makes the least direct gap 1.57 eV, as in HSE06. The band gap in HSE06 is 1.24 eV, and without phonons nothing is absorbed between the two.", "The transition across r²SCAN+rVV10's least direct gap, at a point near k = (0.11, 0, 0.07), is weak: its Kane energy 2|p|²/m is 0.04 eV, as a mean over polarisations. The first transition at that point whose mean Kane energy is 1 eV or more lies 1.78 eV higher.", "Some polarisation reaches 1 per μm at 1.59 eV, and at 1.92 eV all of them do, a spread of 0.32 eV. The first polarisation lies along b and the last at 55° from a, 90° apart.", "Up to 9 eV, the mean ε₂, smoothed by 0.1 eV, has peaks of 9.2 at 3.6 eV and 11 at 4.7 eV.", "Light of 589 nm lies above the direct gap, so the index there is the real part of a complex one, which we haven't tested and which can change fast with the wavelength. The mean index rises by 0.1925 from 656 to 486 nm, for an Abbe number of 11.5, which doesn't count, since the crystal absorbs at or near those wavelengths.", "Sunlight (AM1.5G) offers 37.9 mA/cm² above the band gap of 1.24 eV, of which a film 500 nm thick on a mirror, with no reflection at its front, absorbs 24.4 by direct transitions. With only the radiative loss of a perfect absorber with that gap, a film's efficiency would be 21.0%. With so indirect a gap a real film also absorbs with a phonon's help, as silicon does, and could be far more efficient.", "The remaining notes are on the crystal's structure and ground state.", "At its size, the gap in r²SCAN+rVV10 is typically 20 to 40% too narrow, by our tests, and can be under half the real one."]}, "run_times": {"this_property": ["HSE06 single point with band energies (10 atoms, 63 k-points, bands at 7 k-points): 45 s on 16 vCPUs (Intel Xeon).", "r²SCAN+rVV10 single point with independent-particle optics (10 atoms, 5×5×5 k-mesh, 145 bands, k·p interpolation between the k-points): 44 s on 16 vCPUs (Intel Xeon).", "r²SCAN+rVV10 single point with independent-particle optics (10 atoms, 5×5×5 k-mesh, 1 k-point for the optics, 27 empty bands): 23 s on 16 vCPUs (Intel Xeon).", "Together these used 30 vCPU-minutes."]}}